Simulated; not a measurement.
{"formula": "Pd6Au3In", "space_group": "P2_1/m", "property": "band gap", "method": {"name": "HSE06, without phonons or spin–orbit coupling", "program": "dft", "known_error": "In our tests HSE06 closed several narrow gaps, of up to 0.3 eV, and an optical one of 0.75 eV. A zero can also be false where the real crystal has a lower symmetry."}, "structure": {"cell": {"a": 8.665, "b": 4.112, "c": 9.077, "beta": 93.6}, "sites": [["Pd", "2e", 0.0476, 0.25, 0.3999], ["Pd", "2e", 0.261, 0.25, 0.0018], ["Pd", "2e", 0.3443, 0.25, 0.305], ["Pd", "2e", 0.4514, 0.25, 0.5977], ["Pd", "2e", 0.6394, 0.25, 0.1916], ["Pd", "2e", 0.8551, 0.25, 0.7988], ["Au", "2e", 0.1553, 0.25, 0.7007], ["Au", "2e", 0.7495, 0.25, 0.5006], ["Au", "2e", 0.9472, 0.25, 0.0988], ["In", "2e", 0.5611, 0.25, 0.8815]], "relaxed_in": "r²SCAN", "starting_structure": "a calculated one from the Alexandria database"}, "values": {"band_gap_eV": 0.0, "band_gap_with_spin_orbit_eV": null}, "ground_state": {"method": "r²SCAN", "program": "dft", "energy_above_hull_meV_per_atom": 24, "band_gap_eV": 0.0, "band_gap_with_spin_orbit_eV": 0.0, "magnetic_order": "none"}, "notes_on_the_results": {"notes": ["HSE06 with spin–orbit coupling wasn't run, since so plain a metal would have no gap with it either."]}, "run_times": {"this_property": ["HSE06 single point with band energies (20 atoms, 72 k-points, bands at 13 k-points): 1.7 min on 32 vCPUs (Intel Xeon)."]}}